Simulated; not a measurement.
{"formula": "CaZn5Ga2", "space_group": "Immm", "property": "relaxed structure and formation energy", "method": {"name": "r²SCAN", "program": "dft", "known_error": "On alloys and other crystals with few anions or none in our tests, it missed measured formation enthalpies by 0.05 eV per atom and volumes by 1.5% on average. Its competing phases and elements may have used any of our builds. Put on one zero, their energies agreed within 0.13 meV per atom in nine of ten, but about one magnetic run in fifty ended in another state."}, "notes": ["A learned potential took the relaxation's first steps, and DFT finished it. No distortion of lower symmetry was looked for, except any that an order of spins or orbitals brings, so the crystal may be unstable against one.", "The hull is built from a list of measured and predicted phases of these elements, in the same method. Most of those were relaxed by a learned potential and then loosely by DFT, which in a few left the potential's cell as it was.", "The states at the Fermi level are averaged over about 0.1 eV.", "A label such as Zn1 counts that element's sites, in the structure's order.", "The formation energy is relative to fcc Ca, hcp Zn and α-Ga.", "Our list of phases has no other structure of this formula, so none was compared."], "values": {"formation_energy_eV_per_atom": -0.238, "energy_above_hull_meV_per_atom": 57, "cohesive_energy_eV_per_atom": 2.13, "band_gap_eV": 0.0, "states_at_fermi_level_per_eV_per_atom": 0.22, "unenhanced_sommerfeld_coefficient_mJ_per_K2_per_mol_of_atoms": 0.51, "density_g_per_cm3": 6.05, "volume_Å3_per_atom": 17.38, "magnetic_order": "none", "dimensions_of_bonding": 3, "is_polar": false, "nearest_neighbours_Å": {"Zn–Ga": 2.48, "Ca–Ga": 3.12}, "neighbours": {"Ca": "4 Ga at 3.12 Å and 10 Zn (8 at 3.30 and 2 at 3.56 Å)", "Zn1": "2 Ga at 2.48 Å (180° apart), 8 Zn at 2.73 Å and 2 Ca at 3.56 Å", "Zn2": "3 Ga (1 at 2.50 and 2 at 2.66 Å), 6 Zn (4 at 2.61 to 2.73 and 2 at 3.14 Å) and 2 Ca at 3.30 Å", "Ga": "7 Zn (1 at 2.48, 2 at 2.50 and 4 at 2.66 Å) and 2 Ca at 3.12 Å"}, "lowest_mixture_of_other_formulas": [{"formula": "Ca4Zn51", "space_group": "R-3", "share_of_atoms": 0.585, "formation_energy_eV_per_atom": -0.196, "structure_is_from": "the Materials Project"}, {"formula": "CaZnGa3", "space_group": "I-4m2", "share_of_atoms": 0.412, "formation_energy_eV_per_atom": -0.438, "structure_is_from": "Alexandria"}, {"formula": "Ga", "share_of_atoms": 0.003}], "energy_above_that_mixture_meV_per_atom": 57}, "structure": {"cell": {"a": 4.006, "b": 7.13, "c": 9.739}, "sites": [["Ca", "2a", 0, 0, 0], ["Zn", "2d", 0.5, 0, 0.5], ["Zn", "8l", 0, 0.1832, 0.3638], ["Ga", "4j", 0.5, 0, 0.2451]], "relaxed_in": "r²SCAN", "before_relaxation": {"source": "a calculated one from the Alexandria database", "space_group": "Immm", "cell": {"a": 4.053, "b": 7.253, "c": 9.864}, "sites": [["Ca", "2a", 0, 0, 0], ["Zn", "2d", 0.5, 0, 0.5], ["Zn", "8l", 0, 0.1843, 0.3642], ["Ga", "4j", 0.5, 0, 0.2445]]}}, "notes_on_the_results": {"notes": ["No lower state came from starting with parallel spins."]}, "run_times": {"relaxation_and_ground_state": ["The learned potential PET-MAD, first guess at the structure, which DFT may not use (8 atoms): 12 s on 4 vCPUs (AMD EPYC).", "r²SCAN single point, 5 runs (8 atoms): from 6 s (288 k-points, light settings) to 17 s (288 k-points, spin-polarised, light settings) on 4 vCPUs (AMD EPYC), summing to 67 s.", "r²SCAN relaxation, 2 runs (8 atoms): 10 s (288 k-points, 5 steps) and 10 s (640 k-points, 4 steps) on 16 vCPUs (AMD EPYC).", "r²SCAN single point with band energies (8 atoms, 320 k-points, bands at 244 k-points): 7 s on 16 vCPUs (AMD EPYC).", "Together these used 12 vCPU-minutes."]}}